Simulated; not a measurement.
{"guest": "Sn", "face": "TaSi₂(10-12)", "about": "Sn in place of Si, from the face inwards. That bears on whether it gathers at the face of a growing film of TaSi2, or is buried in it. The face was cut from the crystal with a = 4.80, c = 6.59 Å, with Si outermost.", "method": "Plane-wave PAW DFT in VASP 6.6.1, with its usual datasets at 450 eV. rev-vdW-DF2 made the structures, from the proposals of the learned potential PET-MAD. RPBE, BEEF-vdW and r²SCAN+rVV10 are single points on those, with all lengths scaled to each one's own lattice. The face is an ideal one, in a small cell with no other defect, and energies are electronic unless they say otherwise. The slab is Ta24Si52, 10.2 Å thick with its lowest 24 atoms held, in a cell of 1.02 nm² by 23.9 Å. Its k-mesh is 2×2 shifted for structures and 4×3 shifted for energies, which are extrapolated from a Gaussian smearing of 0.2 eV, and have a dipole correction. The slab's runs have no spin, and each state was tested for a magnet from one start in rev-vdW-DF2. As the clean slab relaxed, an atom moved by 0.37 Å from the ideal cut. Against rev-vdW-DF2's, lengths are +0.6% in RPBE, +0.0% in BEEF-vdW, -0.5% in r²SCAN+rVV10. The guest is counted from solid α-Sn, and the atom that it replaces from solid Si, which needn't be in equilibrium with this compound.", "search": "One Si atom was replaced in each of 4 of its planes. At each site, PET-MAD relaxed 32 starts up to 1.5 Å off the site, and DFT the lowest one or two that stayed within 2.4 Å of it and left the other atoms on theirs. Any structure in which whole planes of the film had slid was set aside, even if lower, since these values are for the unfaulted film. The guest may be lower between the atoms, on top of the face, or where a neighbour has filled the site, none of which is sought here, and nor is any barrier.", "known_errors": ["Our check against measurements, mostly quoted ones, had only lone atoms in pure metals, with no halogen and only two on a lattice site. It added the interstitials' zero-point energies. For the deepest H's energy against the enthalpy of solution in the bulk, in 14 cases (H), rev-vdW-DF2 was off by a mean 0.11 eV (24% of their mean size), and by 21% in the changes between them, which met our mark. The first figure is 42% in RPBE, 52% in BEEF-vdW and 23% in r²SCAN+rVV10. For the face's state against the deepest, beside the enthalpy of segregation, in 15 cases (C, S, Si and H), rev-vdW-DF2 was off by a mean 0.29 eV (23% of their mean size), and by 56% in the changes between them, which missed our mark. The first figure is 25% in RPBE, 25% in BEEF-vdW and 30% in r²SCAN+rVV10. Those on a lattice site were off by 0.70 eV (50%) and 0.75 eV (79%), against measurements that we had marked beforehand as weak.", "In random samples, the differences between a case's states and tops moved by a mean 0.01 eV (1% of their mean size) and at most 0.10 eV, in 174 cases, with two more k-points each way in rev-vdW-DF2. Lone atoms' formation energies then moved by a mean 0.01 eV (1% of their mean size) and at most 0.14 eV, in 171 cases. The Bader charges' grid wasn't tested.", "Our DFT code, a second code with its own datasets, differed on the energies between states and tops by a mean 0.02 eV (1% of their mean size) and at most 0.14 eV, in 122 cases, and in r²SCAN+rVV10 by a mean 0.02 eV (1% of their mean size) and at most 0.15 eV, in 122 cases. It didn't repeat the formation energies.", "On lattice sites, a larger slab moved those differences in rev-vdW-DF2 by a mean 0.11 eV (13% of their mean size) and at most 0.53 eV, in 18 cases, and the formation energies by a mean 0.09 eV (5% of their mean size) and at most 0.59 eV, in 20 cases.", "Between the atoms, a larger slab moved those differences in rev-vdW-DF2 by a mean 0.08 eV (4% of their mean size) and at most 0.37 eV, in 9 cases, and the formation energies by a mean 0.05 eV (4% of their mean size) and at most 0.20 eV, in 9 cases.", "With three times the starts, on the same potential, 1 of 119 states and 1 of 15 tops were new or over 0.05 eV lower."], "sites": [{"site_under_the_outermost_atoms_Å": 0.0, "the_guest_lies": "in the site", "formation_energy_eV": {"rev-vdW-DF2": -0.13, "RPBE": -0.02, "BEEF-vdW": -0.07, "r²SCAN+rVV10": -0.06, "range": "0.11 eV, of values near zero", "signs": "too near zero to tell"}, "energy_over_that_at_4.2_Å_eV": {"rev-vdW-DF2": -1.78, "RPBE": -1.83, "BEEF-vdW": -1.94, "r²SCAN+rVV10": -1.8, "range": "0.16 eV, 9% of their mean size", "signs": "agree"}, "in_rev-vdW-DF2": {"move_off_the_site_Å": 0.47, "height_over_the_clean_face's_outermost_atoms_Å": 0.47, "nearest_neighbours_Å": {"Si": [2.82, 2.82, 3.33], "Ta": [2.88, 2.93, 2.95]}, "bader_charge_e": -0.09, "largest_move_of_a_film_atom_Å": 0.05, "it_and_its_neighbours_Å": "Sn 0.00 0.00 0.47; Si -1.17 -1.00 -1.89; Si 0.03 2.12 -1.39; Ta -2.40 0.97 -0.79; Ta 1.25 -2.04 -1.23; Ta 2.49 0.98 -0.78; Si -1.11 -3.03 -0.37"}}, {"site_under_the_outermost_atoms_Å": 0.4, "the_guest_lies": "in the site", "formation_energy_eV": {"rev-vdW-DF2": -0.26, "RPBE": -0.16, "BEEF-vdW": -0.23, "r²SCAN+rVV10": -0.2, "range": "0.10 eV, 47% of their mean size", "signs": "agree"}, "energy_over_that_at_4.2_Å_eV": {"rev-vdW-DF2": -1.92, "RPBE": -1.97, "BEEF-vdW": -2.1, "r²SCAN+rVV10": -1.94, "range": "0.18 eV, 9% of their mean size", "signs": "agree"}, "in_rev-vdW-DF2": {"move_off_the_site_Å": 0.51, "height_over_the_clean_face's_outermost_atoms_Å": 0.14, "nearest_neighbours_Å": {"Si": [2.81, 2.88, 3.22, 3.31], "Ta": [2.94, 2.98, 3.07]}, "bader_charge_e": -0.05, "largest_move_of_a_film_atom_Å": 0.06, "it_and_its_neighbours_Å": "Sn 0.00 0.00 0.14; Si 1.06 -0.87 -2.31; Si -0.08 2.02 -1.90; Ta 2.35 1.09 -1.24; Ta -1.34 -2.01 -1.60; Ta -2.52 1.08 -1.23; Si 1.09 -2.92 -0.66; Si 1.10 3.11 -0.01"}}, {"site_under_the_outermost_atoms_Å": 1.9, "the_guest_lies": "in the site", "formation_energy_eV": {"rev-vdW-DF2": 1.74, "RPBE": 1.9, "BEEF-vdW": 1.95, "r²SCAN+rVV10": 1.84, "range": "0.21 eV, 11% of their mean size", "signs": "agree"}, "energy_over_that_at_4.2_Å_eV": {"rev-vdW-DF2": 0.09, "RPBE": 0.08, "BEEF-vdW": 0.08, "r²SCAN+rVV10": 0.11, "range": "0.03 eV, of values near zero", "signs": "agree"}, "in_rev-vdW-DF2": {"move_off_the_site_Å": 0.1, "height_over_the_clean_face's_outermost_atoms_Å": -1.8, "nearest_neighbours_Å": {"Si": [2.66, 2.7, 2.82, 2.93, 2.96, 3.18], "Ta": [2.68, 2.75, 2.77, 2.8, 3.02]}, "bader_charge_e": -0.19, "largest_move_of_a_film_atom_Å": 0.41, "it_and_its_neighbours_Å": "Sn 0.00 0.00 -1.80; Si 1.24 1.25 0.20; Ta -1.26 2.08 -0.68; Si -1.20 -1.90 -3.29; Ta 2.47 -1.02 -1.15; Ta -2.50 -1.02 -1.20; Ta 1.23 -0.76 -4.19; Si 0.28 -2.32 -0.22; Si 2.40 1.24 -2.93; Si -2.45 1.27 -2.87; Ta 0.00 2.32 -3.74; Si 1.17 -2.90 -2.41"}}, {"site_under_the_outermost_atoms_Å": 4.2, "the_guest_lies": "in the site", "formation_energy_eV": {"rev-vdW-DF2": 1.65, "RPBE": 1.81, "BEEF-vdW": 1.87, "r²SCAN+rVV10": 1.73, "range": "0.22 eV, 12% of their mean size", "signs": "agree"}, "in_rev-vdW-DF2": {"move_off_the_site_Å": 0.08, "height_over_the_clean_face's_outermost_atoms_Å": -4.08, "nearest_neighbours_Å": {"Si": [2.68, 2.71, 2.77, 2.85, 2.86, 3.23], "Ta": [2.72, 2.74, 2.81, 2.84, 2.88]}, "bader_charge_e": -0.14, "largest_move_of_a_film_atom_Å": 0.21, "it_and_its_neighbours_Å": "Sn 0.00 0.00 -4.08; Si 0.06 2.54 -3.25; Si 1.24 -1.94 -5.51; Ta -0.04 0.25 -1.37; Ta -1.25 -0.88 -6.36; Si 2.40 1.06 -5.00; Ta 2.43 -1.14 -3.26; Ta -0.01 2.18 -5.89; Si -0.11 -2.24 -2.33; Si -2.51 1.03 -5.00; Ta -2.50 -1.15 -3.24; Si 2.36 1.32 -2.31"}}], "run_times": ["rev-vdW-DF2 single points on a crystal at several volumes in VASP, 3 runs (2 to 9 atoms): 395 to 716 s each on 16 vCPUs (AMD EPYC).", "RPBE single points on a crystal at several volumes in VASP, 3 runs (2 to 9 atoms): 23 to 119 s each on 16 vCPUs (AMD EPYC, Intel Xeon).", "BEEF-vdW single points on a crystal at several volumes in VASP, 3 runs (2 to 9 atoms): 395 to 758 s each on 16 vCPUs (AMD EPYC, Intel Xeon).", "r²SCAN+rVV10 single points on a crystal at several volumes in VASP, 3 runs (2 to 9 atoms): 303 to 454 s each on 16 vCPUs (AMD EPYC).", "a search with the learned potential PET-MAD, 5 runs (76 atoms): 57 to 87 s each on 16 vCPUs (AMD EPYC).", "rev-vdW-DF2 relaxation of a slab in VASP, with the learned potential PET-MAD choosing the steps, 10 runs (76 atoms): 544 to 1,209 s each on 16 vCPUs (AMD EPYC, Intel Xeon).", "rev-vdW-DF2 single point on a slab in VASP, with Bader's charges by critic2, 5 runs (76 atoms): 469 to 777 s each on 16 vCPUs (AMD EPYC, Intel Xeon).", "RPBE, BEEF-vdW and r²SCAN+rVV10 single points on a slab in VASP, 5 runs (76 atoms): 1,658 to 6,122 s each on 16 vCPUs (AMD EPYC, Intel Xeon).", "rev-vdW-DF2 test for spin in VASP, 5 runs (76 atoms): 564 to 1,142 s each on 16 vCPUs (AMD EPYC, Intel Xeon)."]}